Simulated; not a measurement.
{"formula": "HfPS", "space_group": "Immm", "property": "Bader charges", "method": {"name": "r²SCAN, with Bader's analysis of the density", "program": "our DFT code", "known_error": "In our tests on over 100 crystals, our DFT code's and VASP's mean charges of an element differed by 0.01 e in the median, and by about 0.3 e at most, in perchlorates, where our DFT code's match a calculation with all the electrons."}, "notes": ["A Bader charge is not an oxidation state: in a salt it's usually smaller, and in an alloy it also counts how the atoms share the space.", "Our own script averages the atoms' charges, and gives any maximum of the density on a bond between two like atoms of a non-metal or metalloid to those atoms.", "Electrons between the atoms, as in an electride, count as an atom's unless the density has a maximum there.", "The values leave out spin–orbit coupling."], "structure": {"cell": {"a": 3.542, "b": 4.881, "c": 12.261}, "sites": [["Hf", "4i", 0, 0, 0.3665], ["P", "4g", 0, 0.2281, 0], ["S", "4j", 0.5, 0, 0.2134]], "relaxed_in": "r²SCAN", "starting_structure": "a calculated one from the Alexandria database"}, "values": {"mean_charges_e": {"Hf": 2.03, "P": -0.91, "S": -1.12}, "mean_basin_volumes_Å3": {"Hf": 12.2, "P": 20.2, "S": 20.6}}, "ground_state": {"method": "r²SCAN", "program": "our DFT code", "energy_above_hull_meV_per_atom": 0, "magnetic_order": "none"}, "run_times": {"this_property": ["Our DFT code, r²SCAN single point with Bader charges (6 atoms, 800 k-points): 23 s on 4 vCPUs (AMD EPYC)."]}}